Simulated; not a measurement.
{"material": "amorphous Ta₀.₉Y₀.₁O₂.₄ on monolayer WS₂", "family": "amorphous insulators on monolayer channels", "design": {"channel": "WS2", "host": "Ta", "guest": "Y", "share": 0.1, "nitrogen": 0}, "what": "one periodic stack of amorphous Ta₀.₉Y₀.₁O₂.₄ and monolayer WS₂, with two interfaces", "formula": "Ta29W12Y3H8O81S24", "method": "A stack is periodic, with one perfect trigonal prismatic sheet of 12 formula units between the two faces of a film of the insulator. The film was melted and quenched alone by the learned potential PET-MAD, with every mass set to 25 u, and four hydrogens on each face, which extra anions balance (two H₂O in an oxide). Restraints kept it within 21 Å, the anions apart, and each hydrogen on an anion near its face. That potential, with D3's dispersion, laid the sheet on the film and set the stack's height. Then r²SCAN+rVV10 relaxed its atoms for up to about eight steps at Γ, and r²SCAN at one other k-point lined up the sheet and the film's middle by the potentials at their atoms. The insulator's edges are medians over 6 cells of the glass alone, which PET-MAD quenched and r²SCAN relaxed. They are from PBE0 with 1/ε∞ of exact exchange, in one snapshot of PET-MAD's zero-point and 300 K vibrations. The sheet is cut from the 2H crystal, as r²SCAN+rVV10 relaxes that. Its edges are the free sheet's in HSE06, each moved as spin–orbit coupling moves r²SCAN's. The code is our DFT code, but for the crystal, the spin–orbit shifts and the glass's ε∞, which are VASP's.", "check_against_measurements": {"summary": "This method failed its check, against 20 barriers for holes by photoemission on MoS₂ and WS₂ of one or more layers. A change of insulator was 1.31 eV off (root mean square), where 0.5 was allowed and predicting no change gives 1.28. The values were 1.0 eV off, and the worst, one each of TiO₂ and ZnO, 2.5 eV. Three changes of channel on silica were 0.95 eV off, against 0.57. Six conduction edges by internal photoemission were from 0.4 eV too low to 1.4 eV too high. These figures are from before hydrogen was tethered to the anions in the melt. The channel's gap, which the barrier for electrons subtracts, is unchecked, as are the density, the permittivity and the bonds.", "properties": {}}, "caveats": ["The barriers rest on the dipoles of the film's faces, which the potential and the assumed amount of hydrogen set, and the standard errors leave that out. The potential feels no long-range field, and nothing keeps a film unpolarised. So a stack's barriers are for the film's middle, between faces whose own can differ by 2 eV. An insulator that is grown on a sheet may meet it quite differently, and its screening of the sheet's gap isn't included.", "A stack has a gap if r²SCAN gives it over 0.3 eV at its one k-point. The others are averaged in, and the mean is unsound if they are the majority.", "By our own rule, a cell is partly crystallised if its cations' strongest Bragg peak is over half a perfect crystal's. Glassy ones have 0.15 to 0.4 of it, and some lie between.", "The hybrid's gaps of these glasses can miss those of real films by about 2 eV either way. Silica's is 9.9 eV against a measured 8.9 (Afanas'ev and Stesmans, 2000).", "The quick quench leaves defects in some films, such as molecules of water, or silicon with under four anions."], "this_stack": {"electron_barrier_ev": 0.783, "hole_barrier_ev": 2.694, "r2scan_gap_at_one_k_point_ev": 2.252}, "mean_of_all_stacks": {"electron_barrier_ev": 0.688, "hole_barrier_ev": 2.789, "percent_with_a_gap": 100.0}, "partly_crystallised": false, "strongest_bragg_peak_of_the_cations": 0.302, "closest_pair_across_without_hydrogen": {"atoms": "S–O", "angstrom": 2.92}, "hydrogens_on_no_anion": 0, "oxygens_with_two_or_more_hydrogens": 1, "quench_ps": 14.4, "structure_from_learned_potential": {"lattice_angstrom": [[10.97, 0.0, 0.0], [-5.485, 9.5, 0.0], [0.0, 0.0, 26.663]], "sites_fractional": [["W", 0.1784, 0.7008, 0.062], ["S", 0.845, 0.3677, 0.0029], ["S", 0.8469, 0.3684, 0.1191], ["W", 0.3449, 0.0337, 0.0622], ["S", 0.0123, 0.7044, 0.0048], ["S", 0.0113, 0.7001, 0.1208], ["W", 0.1783, 0.2004, 0.0618], ["S", 0.8454, 0.8666, 0.0036], ["S", 0.8431, 0.8666, 0.1206], ["W", 0.3443, 0.5329, 0.0615], ["S", 0.0113, 0.1997, 0.0028], ["S", 0.0113, 0.2012, 0.12], ["W", 0.5116, 0.8668, 0.0616], ["S", 0.1778, 0.5346, 0.0029], ["S", 0.1774, 0.533, 0.1199], ["W", 0.5113, 0.3673, 0.0617], ["S", 0.178, 0.0329, 0.0037], ["S", 0.1792, 0.0352, 0.121], ["W", 0.6777, 0.6996, 0.0617], ["S", 0.3445, 0.3665, 0.0029], ["S", 0.345, 0.3674, 0.1203], ["W", 0.8448, 0.0336, 0.0617], ["S", 0.5111, 0.6997, 0.0031], ["S", 0.511, 0.6998, 0.12], ["W", 0.6788, 0.2006, 0.0613], ["S", 0.3447, 0.8672, 0.0034], ["S", 0.3454, 0.8667, 0.1204], ["W", 0.845, 0.5342, 0.0615], ["S", 0.5111, 0.1998, 0.0034], ["S", 0.5128, 0.2016, 0.1201], ["W", 0.0119, 0.8686, 0.063], ["S", 0.6788, 0.5336, 0.0029], ["S", 0.6784, 0.5337, 0.1202], ["W", 0.0118, 0.3668, 0.061], ["S", 0.678, 0.0335, 0.0029], ["S", 0.6781, 0.0343, 0.1201], ["O", 0.3748, 0.9443, 0.3658], ["Ta", 0.9752, 0.5596, 0.336], ["O", 0.881, 0.4075, 0.7098], ["Ta", 0.0694, 0.8066, 0.495], ["O", 0.7736, 0.1117, 0.3344], ["O", 0.6203, 0.7438, 0.623], ["O", 0.1214, 0.5281, 0.4592], ["O", 0.8831, 0.1143, 0.7348], ["O", 0.111, 0.5617, 0.2933], ["O", 0.8973, 0.7576, 0.6231], ["O", 0.1594, 0.2062, 0.5712], ["Ta", 0.9671, 0.4315, 0.5025], ["Ta", 0.9026, 0.5396, 0.7601], ["O", 0.5485, 0.8372, 0.3324], ["O", 0.6598, 0.2397, 0.9017], ["O", 0.1987, 0.0644, 0.3428], ["O", 0.985, 0.714, 0.7255], ["O", 0.3121, 0.5968, 0.6992], ["Ta", 0.6226, 0.3944, 0.5362], ["O", 0.3675, 0.7201, 0.6093], ["O", 0.8518, 0.2783, 0.4592], ["Ta", 0.3263, 0.8526, 0.6367], ["O", 0.3484, 0.5472, 0.3032], ["O", 0.9459, 0.3918, 0.3687], ["O", 0.4633, 0.3361, 0.7947], ["O", 0.3772, 0.5187, 0.7854], ["Ta", 0.8815, 0.2046, 0.3907], ["O", 0.244, 0.613, 0.8755], ["O", 0.7051, 0.7119, 0.4219], ["O", 0.4404, 0.0004, 0.5936], ["O", 0.2728, 0.079, 0.4358], ["O", 0.8869, 0.9434, 0.8104], ["Ta", 0.0467, 0.5334, 0.8639], ["O", 0.4507, 0.4765, 0.392], ["O", 0.4076, 0.1141, 0.8693], ["O", 0.5328, 0.3806, 0.2533], ["O", 0.7948, 0.3829, 0.5458], ["Ta", 0.4754, 0.6356, 0.349], ["O", 0.0342, 0.6818, 0.8187], ["O", 0.7464, 0.0503, 0.8588], ["Ta", 0.6955, 0.8743, 0.8272], ["O", 0.9662, 0.3293, 0.875], ["O", 0.6786, 0.1779, 0.7885], ["O", 0.8832, 0.9711, 0.5957], ["O", 0.7608, 0.0965, 0.535], ["Ta", 0.3142, 0.6957, 0.4635], ["O", 0.0072, 0.6228, 0.5183], ["O", 0.355, 0.4597, 0.6042], ["O", 0.163, 0.0494, 0.8051], ["O", 0.5529, 0.1231, 0.2927], ["O", 0.6486, 0.6293, 0.328], ["Ta", 0.3597, 0.1435, 0.8093], ["O", 0.4815, 0.8817, 0.4808], ["Ta", 0.9588, 0.133, 0.5573], ["Y", 0.3218, 0.1272, 0.578], ["O", 0.8903, 0.7853, 0.5179], ["Ta", 0.5623, 0.0122, 0.3446], ["O", 0.6097, 0.7843, 0.8889], ["Ta", 0.6581, 0.5177, 0.4008], ["O", 0.0948, 0.3516, 0.6903], ["O", 0.3724, 0.6712, 0.4034], ["O", 0.5505, 0.2837, 0.5967], ["O", 0.0358, 0.9802, 0.7075], ["O", 0.0918, 0.5133, 0.7797], ["O", 0.345, 0.5855, 0.5127], ["O", 0.2104, 0.7966, 0.4527], ["Y", 0.664, 0.1669, 0.5939], ["O", 0.5228, 0.5468, 0.6984], ["O", 0.7223, 0.511, 0.7558], ["O", 0.4157, 0.332, 0.5287], ["O", 0.058, 0.3573, 0.5418], ["O", 0.2174, 0.3204, 0.468], ["O", 0.2293, 0.9804, 0.6464], ["O", 0.1288, 0.7206, 0.6459], ["O", 0.4282, 0.8919, 0.6954], ["O", 0.6952, 0.8229, 0.5167], ["O", 0.5684, 0.1687, 0.5098], ["O", 0.1471, 0.2661, 0.7712], ["Ta", 0.5672, 0.0368, 0.74], ["Ta", 0.2745, 0.3876, 0.5297], ["O", 0.6551, 0.691, 0.8011], ["O", 0.8402, 0.56, 0.3896], ["Ta", 0.8278, 0.8725, 0.4606], ["O", 0.6269, 0.1129, 0.4081], ["O", 0.4117, 0.0578, 0.7591], ["O", 0.0033, 0.8701, 0.4355], ["Ta", 0.2092, 0.4603, 0.7489], ["O", 0.042, 0.2004, 0.3851], ["O", 0.1818, 0.9299, 0.5419], ["O", 0.7063, 0.2794, 0.218], ["Ta", 0.0443, 0.8287, 0.667], ["Ta", 0.9008, 0.2521, 0.6879], ["O", 0.9855, 0.577, 0.9169], ["O", 0.8214, 0.489, 0.2904], ["O", 0.7769, 0.0067, 0.4346], ["Ta", 0.776, 0.2368, 0.8524], ["Ta", 0.4334, 0.61, 0.6445], ["O", 0.6741, 0.5684, 0.5631], ["Ta", 0.6312, 0.3288, 0.2894], ["Ta", 0.7603, 0.7716, 0.5754], ["Ta", 0.5501, 0.5239, 0.7652], ["O", 0.5871, 0.3523, 0.3563], ["Ta", 0.0248, 0.07, 0.7641], ["Ta", 0.2039, 0.94, 0.3853], ["O", 0.8483, 0.4291, 0.823], ["O", 0.9677, 0.0552, 0.4985], ["O", 0.5898, 0.8988, 0.7759], ["Ta", 0.6361, 0.0654, 0.4772], ["Y", 0.2617, 0.2478, 0.3968], ["O", 0.8844, 0.2144, 0.6198], ["O", 0.6375, 0.4373, 0.4646], ["O", 0.0814, 0.7504, 0.3543], ["O", 0.6747, 0.1381, 0.6837], ["H", 0.7302, 0.2061, 0.2206], ["H", 0.1965, 0.555, 0.2904], ["H", 0.6357, 0.58, 0.2964], ["H", 0.6334, 0.2486, 0.1923], ["H", 0.5548, 0.19, 0.895], ["H", 0.0056, 0.7421, 0.8348], ["H", 0.5633, 0.6837, 0.8928], ["H", 0.2921, 0.6622, 0.9055]]}, "structure_after_r2scan": {"lattice_angstrom": [[10.97, 0.0, 0.0], [-5.485, 9.5, 0.0], [0.0, 0.0, 26.663]], "sites_fractional": [["W", 0.1852, 0.7554, 0.0664], ["S", 0.8513, 0.4208, 0.0076], ["S", 0.853, 0.4243, 0.1245], ["W", 0.3526, 0.0888, 0.0667], ["S", 0.0197, 0.7575, 0.0076], ["S", 0.0187, 0.7552, 0.1253], ["W", 0.186, 0.2555, 0.0666], ["S", 0.8528, 0.9223, 0.0076], ["S", 0.8523, 0.9219, 0.1255], ["W", 0.3522, 0.5882, 0.0667], ["S", 0.0194, 0.255, 0.0075], ["S", 0.0193, 0.2556, 0.1254], ["W", 0.5181, 0.9211, 0.0665], ["S", 0.1862, 0.5888, 0.0077], ["S", 0.1854, 0.5886, 0.1252], ["W", 0.5192, 0.422, 0.0666], ["S", 0.1861, 0.0889, 0.0078], ["S", 0.1862, 0.0891, 0.1256], ["W", 0.6857, 0.7555, 0.0665], ["S", 0.3525, 0.4219, 0.0077], ["S", 0.3528, 0.422, 0.1256], ["W", 0.8529, 0.0887, 0.0665], ["S", 0.5182, 0.7547, 0.0078], ["S", 0.5189, 0.7549, 0.1255], ["W", 0.6853, 0.2553, 0.0666], ["S", 0.3522, 0.9222, 0.0075], ["S", 0.3517, 0.9214, 0.1253], ["W", 0.8527, 0.5899, 0.0657], ["S", 0.519, 0.2553, 0.0078], ["S", 0.5193, 0.2557, 0.1258], ["W", 0.0194, 0.9226, 0.0668], ["S", 0.685, 0.5888, 0.0072], ["S", 0.6862, 0.5889, 0.1252], ["W", 0.0192, 0.4218, 0.0662], ["S", 0.6855, 0.0883, 0.0079], ["S", 0.6851, 0.0874, 0.1249], ["O", 0.3699, 0.9263, 0.3648], ["Ta", 0.9742, 0.5431, 0.3365], ["O", 0.8786, 0.3925, 0.7082], ["Ta", 0.0654, 0.7892, 0.4926], ["O", 0.7663, 0.086, 0.3328], ["O", 0.6137, 0.7265, 0.6211], ["O", 0.1142, 0.5091, 0.4569], ["O", 0.8703, 0.0897, 0.7313], ["O", 0.1203, 0.5445, 0.3011], ["O", 0.8946, 0.7428, 0.6218], ["O", 0.1537, 0.1866, 0.5686], ["Ta", 0.9597, 0.4117, 0.4995], ["Ta", 0.8984, 0.5261, 0.758], ["O", 0.5389, 0.8127, 0.3307], ["O", 0.6515, 0.2161, 0.8998], ["O", 0.1982, 0.0507, 0.3418], ["O", 0.9811, 0.7032, 0.7241], ["O", 0.3019, 0.5752, 0.6976], ["Ta", 0.6189, 0.3768, 0.5345], ["O", 0.3583, 0.7007, 0.6069], ["O", 0.843, 0.2557, 0.458], ["Ta", 0.3258, 0.8383, 0.6356], ["O", 0.3463, 0.52, 0.3035], ["O", 0.9301, 0.3662, 0.3676], ["O", 0.4607, 0.3164, 0.789], ["O", 0.3672, 0.495, 0.7826], ["Ta", 0.8717, 0.1811, 0.3894], ["O", 0.2358, 0.6095, 0.8694], ["O", 0.7003, 0.6926, 0.4192], ["O", 0.4402, 0.9834, 0.5915], ["O", 0.261, 0.0559, 0.436], ["O", 0.8847, 0.9149, 0.8057], ["Ta", 0.0367, 0.5332, 0.8651], ["O", 0.4511, 0.4521, 0.3911], ["O", 0.403, 0.0995, 0.8674], ["O", 0.5505, 0.3697, 0.2509], ["O", 0.79, 0.3633, 0.5447], ["Ta", 0.4751, 0.6137, 0.348], ["O", 0.017, 0.6702, 0.8171], ["O", 0.7636, 0.0458, 0.8531], ["Ta", 0.6992, 0.8605, 0.8267], ["O", 0.9597, 0.3307, 0.8791], ["O", 0.6783, 0.1652, 0.7871], ["O", 0.8762, 0.9539, 0.5937], ["O", 0.7526, 0.0757, 0.5336], ["Ta", 0.3088, 0.676, 0.4618], ["O", 0.9947, 0.6027, 0.5137], ["O", 0.3485, 0.441, 0.6034], ["O", 0.1632, 0.0372, 0.7994], ["O", 0.549, 0.1027, 0.2903], ["O", 0.6457, 0.6053, 0.3259], ["Ta", 0.3586, 0.126, 0.8063], ["O", 0.4732, 0.8627, 0.4794], ["Ta", 0.9523, 0.1155, 0.5552], ["Y", 0.3192, 0.1066, 0.5747], ["O", 0.8913, 0.7766, 0.5174], ["Ta", 0.5569, 0.9905, 0.3419], ["O", 0.6241, 0.7822, 0.8904], ["Ta", 0.6591, 0.4986, 0.3989], ["O", 0.0893, 0.3282, 0.6907], ["O", 0.3716, 0.647, 0.4034], ["O", 0.545, 0.2645, 0.5945], ["O", 0.0375, 0.9728, 0.7034], ["O", 0.0855, 0.506, 0.7774], ["O", 0.3349, 0.5667, 0.5121], ["O", 0.2028, 0.7751, 0.4492], ["Y", 0.6616, 0.1517, 0.5928], ["O", 0.5199, 0.5363, 0.697], ["O", 0.7192, 0.4996, 0.7526], ["O", 0.4127, 0.3167, 0.527], ["O", 0.0513, 0.339, 0.5394], ["O", 0.2133, 0.3034, 0.4671], ["O", 0.231, 0.966, 0.6446], ["O", 0.1283, 0.7068, 0.6465], ["O", 0.4346, 0.8744, 0.6925], ["O", 0.6861, 0.7974, 0.5148], ["O", 0.5621, 0.1515, 0.5073], ["O", 0.1228, 0.249, 0.7753], ["Ta", 0.5695, 0.0218, 0.7395], ["Ta", 0.2693, 0.3693, 0.529], ["O", 0.642, 0.6702, 0.8023], ["O", 0.8448, 0.5454, 0.391], ["Ta", 0.8207, 0.852, 0.4596], ["O", 0.6208, 0.0912, 0.4057], ["O", 0.4093, 0.0334, 0.758], ["O", 0.9954, 0.8498, 0.4335], ["Ta", 0.1972, 0.4427, 0.749], ["O", 0.0343, 0.18, 0.3848], ["O", 0.1811, 0.9033, 0.5415], ["O", 0.746, 0.2563, 0.2262], ["Ta", 0.0425, 0.8152, 0.6654], ["Ta", 0.8945, 0.2342, 0.6862], ["O", 0.9925, 0.5906, 0.9186], ["O", 0.8315, 0.4782, 0.2878], ["O", 0.7683, 0.986, 0.4338], ["Ta", 0.7761, 0.226, 0.852], ["Ta", 0.425, 0.5929, 0.6432], ["O", 0.6745, 0.5517, 0.5615], ["Ta", 0.6433, 0.3112, 0.2866], ["Ta", 0.7551, 0.7532, 0.5747], ["Ta", 0.5443, 0.508, 0.7635], ["O", 0.6008, 0.3375, 0.3535], ["Ta", 0.0186, 0.0534, 0.7616], ["Ta", 0.1989, 0.9215, 0.3833], ["O", 0.8434, 0.4177, 0.8217], ["O", 0.9609, 0.0383, 0.4962], ["O", 0.5895, 0.8843, 0.7766], ["Ta", 0.6287, 0.0458, 0.4756], ["Y", 0.2543, 0.2283, 0.3963], ["O", 0.8829, 0.1987, 0.6179], ["O", 0.6375, 0.4197, 0.4631], ["O", 0.0754, 0.7386, 0.3507], ["O", 0.6719, 0.1262, 0.682], ["H", 0.698, 0.1598, 0.2147], ["H", 0.2005, 0.5298, 0.2958], ["H", 0.6291, 0.5513, 0.2949], ["H", 0.7693, 0.3148, 0.1962], ["H", 0.5458, 0.167, 0.8923], ["H", 0.0059, 0.7493, 0.826], ["H", 0.5871, 0.6843, 0.8984], ["H", 0.29, 0.6591, 0.8984]]}, "definitions": "The barrier for holes is the channel's valence edge less the insulator's, and that for electrons is the insulator's conduction edge less the channel's. By our own rule, the glass's valence edge passes over one filled level for every 20 anions, which in oxides usually puts it 0.2 to 0.7 eV under the highest, and with nitrogen can put it further. Its conduction edge passes over up to as many empty levels that are spread over fewer than ten atoms.", "run_times": ["r²SCAN and HSE06 on the channel in our DFT code, 2 runs (3 to 12 atoms): 22 to 28 s each on 16 vCPUs (AMD EPYC, Intel Xeon).", "melt, quench and vibrations of the glass with PET-MAD, 6 runs (102 atoms): 2,096 to 2,597 s each on 4 vCPUs (AMD EPYC).", "r²SCAN relaxation of the glass in our DFT code, 6 runs (102 atoms): 348 to 755 s each on 16 vCPUs (AMD EPYC).", "levels of the glass in our DFT code, once with HSE06 and twice with dielectric-dependent PBE0, 6 runs (102 atoms): 241 to 563 s each on 16 vCPUs (AMD EPYC).", "melt and quench of the film with PET-MAD, 16 runs (121 atoms): 1,140 to 2,093 s each on 4 vCPUs (AMD EPYC, Intel Xeon).", "relaxation of the sheet on the film with PET-MAD and D3, 16 runs (157 atoms): 261 to 845 s each on 4 vCPUs (AMD EPYC, Intel Xeon).", "r²SCAN+rVV10 relaxation of the stack in our DFT code, 16 runs (157 atoms): 61 to 223 s each on 16 vCPUs (AMD EPYC, Intel Xeon)."]}